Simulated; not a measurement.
{"formula": "NaLi2TlF6", "space_group": "R3", "property": "relaxed structure and formation energy", "method": {"name": "r²SCAN", "program": "our DFT code", "known_error": "On oxides and halides in our tests, it missed measured formation enthalpies by 0.07 eV per atom and volumes by 1% on average. Its competing phases and elements may have used any of our builds. Put on one zero, their energies agreed within 0.13 meV per atom in nine of ten, but about one magnetic run in fifty ended in another state."}, "notes": ["A learned potential took the relaxation's first steps, and DFT finished it. No distortion of lower symmetry was looked for, except any that an order of spins or orbitals brings, so the crystal may be unstable against one.", "The values with spin–orbit coupling rest on a further run, with no atom moved. All the others leave it out. In our tests on six compounds, our DFT code and VASP differed by 0.01 eV per atom on average in the coupling's effect on the formation energy.", "The hull is built from a list of measured and predicted phases of these elements, in the same method. Most of those were relaxed by a learned potential and then loosely by DFT, which in a few left the potential's cell as it was.", "Without spin–orbit coupling, which lowers free atoms of Tl, Pb, Bi and Po, the cohesive energy is too high.", "A label such as Li1 counts that element's sites, in the structure's order.", "The formation energy is relative to bcc Na, bcc Li, hcp Tl and F₂ molecules.", "Our list of phases has no other structure of this formula, so none was compared.", "The gap of a halide in r²SCAN is typically 25 to 35% too narrow, by our tests."], "structure": {"cell": {"a": 5.356, "c": 14.129}, "sites": [["Na", "3a", 0, 0, 0], ["Li", "3a", 0, 0, 0.2195], ["Li", "3a", 0, 0, 0.7149], ["Tl", "3a", 0, 0, 0.5049], ["F", "9b", 0.0436, 0.3407, 0.7824], ["F", "9b", 0.0661, 0.7196, 0.2803]], "relaxed_in": "r²SCAN", "before_relaxation": {"source": "a calculated one from the Alexandria database", "space_group": "R3", "cell": {"a": 5.46, "c": 14.62}, "sites": [["Na", "3a", 0, 0, 0], ["Li", "3a", 0, 0, 0.2177], ["Li", "3a", 0, 0, 0.7143], ["Tl", "3a", 0, 0, 0.5066], ["F", "9b", 0.0363, 0.3415, 0.7798], ["F", "9b", 0.0626, 0.7155, 0.2775]]}}, "values": {"formation_energy_eV_per_atom": -2.665, "energy_above_hull_meV_per_atom": 29, "cohesive_energy_eV_per_atom": 3.82, "band_gap_eV": 3.78, "gap_is_direct": false, "least_direct_gap_eV": 3.82, "density_g_per_cm3": 5.04, "volume_Å3_per_atom": 11.7, "magnetic_order": "none", "formation_energy_with_spin_orbit_eV_per_atom": -2.653, "band_gap_with_spin_orbit_eV": 3.76, "least_direct_gap_with_spin_orbit_eV": 3.8, "dimensions_of_bonding": 3, "is_polar": true, "nearest_neighbours_Å": {"Li–F": 1.91, "Tl–F": 2.15, "Na–F": 2.23}, "neighbours": {"Na": "6 F (3 at 2.23 and 3 at 2.33 Å) [NaF₆ octahedron, angles 76 to 109°]", "Li1": "6 F (3 at 1.91 and 3 at 2.21 Å) [LiF₆ octahedron, uneven bonds, angles 81 to 101°]", "Li2": "6 F (3 at 1.97 and 3 at 2.14 Å) [LiF₆ octahedron, angles 80 to 98°]", "Tl": "6 F (3 at 2.15 and 3 at 2.21 Å) [TlF₆ octahedron, angles 77 to 107°]", "F1": "2 Li at 1.97 and 2.21 Å, 1 Tl at 2.15 Å and 1 Na at 2.33 Å", "F2": "2 Li at 1.91 and 2.14 Å, 1 Tl at 2.21 Å and 1 Na at 2.23 Å"}, "shortest_distances_of_other_pairs_Å": {"Li–Tl": 2.97, "Na–Li": 3.1, "Na–Tl": 3.85, "Li–Li": 3.85}, "lowest_mixture_of_other_formulas": [{"formula": "NaTlF4", "space_group": "P4/mmm", "share_of_atoms": 0.6, "formation_energy_eV_per_atom": -2.377, "structure_is_by_analogy": true}, {"formula": "LiF", "space_group": "Fm-3m", "share_of_atoms": 0.4, "formation_energy_eV_per_atom": -3.171, "structure_is_from": "the Materials Project"}], "energy_above_that_mixture_meV_per_atom": 29}, "notes_on_the_results": {"notes": ["Through its 6 F, Na shares a face with 1 Li, edges with 3 Li, and corners with 3 Li and 6 Tl. Through its 6 F, Li1 shares a face with 1 Na, edges with 3 Tl, and corners with 3 Na and 6 Li (Li–F–Li 140 to 143°). Through its 6 F, Li2 shares a face with 1 Tl, edges with 3 Na, and corners with 6 Li (Li–F–Li 140 to 143°) and 3 Tl. Through its 6 F, Tl shares a face with 1 Li, edges with 3 Li, and corners with 6 Na and 3 Li.", "No moments survive from a start with parallel spins.", "The band gap is indirect, from a point near k = (0, 0, 0.45) to Γ. At their nearest, the two edges' k-points lie 0.20 Å⁻¹ apart. The least direct gap lies at Γ. Here k is in the reciprocal axes of the conventional cell."]}, "run_times": {"relaxation_and_ground_state": ["The learned potential PET-MAD, first guess at the structure, which DFT may not use (10 atoms): 11 s on 4 vCPUs (Intel Xeon).", "Our DFT code, r²SCAN single point, 3 runs (10 atoms): from 7 s (4×4×4 k-mesh) to 15 s (7×7×7 k-mesh) on 4 vCPUs (Intel Xeon), summing to 35 s.", "Our DFT code, r²SCAN relaxation (10 atoms, 98 k-points, 6 steps): 20 s on 4 vCPUs (Intel Xeon).", "Our DFT code, r²SCAN single point with band energies, 2 runs (10 atoms, 98 k-points): 16 s (bands at 10 k-points) and 17 s (bands at 91 k-points) on 4 vCPUs (Intel Xeon).", "Our DFT code, r²SCAN+SOC single point with band energies (10 atoms, 4×4×4 k-mesh, bands at 10 k-points): 23 s on 4 vCPUs (Intel Xeon).", "Together these used 8.1 vCPU-minutes."]}}